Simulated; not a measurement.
{"formula": "YTaN2", "space_group": "Pnma", "property": "electric field gradients and quadrupole couplings", "method": {"name": "r²SCAN", "program": "dft", "known_error": "In our tests on 74 crystals, 83 quadrupole couplings of various elements lay typically 10% from the measured ones, and within 25% four times in five, though small ones can be far off."}, "notes": ["The gradients are for atoms at rest. Vzz is the tensor's principal value of largest size. A coupling is the size of eQVzz/h, for the isotope's tabulated quadrupole moment Q (Stone, IAEA, INDC(NDS)-0833, 2021). A site's number counts its element's sites in the structure's order.", "Spin–orbit coupling is left out, which can move the gradients at and beside Ta. In our tests it moved some heavy elements' by next to nothing, and Bi's in Bi₂Se₃ by over half."], "caution": "Some of these results are doubtful; see the notes after them.", "values": {"sites": {"Y": {"Vzz_1e21_V_per_m2": -3.38, "asymmetry": 0.27}, "Ta": {"Vzz_1e21_V_per_m2": 18.4, "asymmetry": 0.22, "isotope": "181Ta", "quadrupole_coupling_size_MHz": 1410, "highest_NQR_line_MHz": 301}, "N1": {"Vzz_1e21_V_per_m2": 1.91, "asymmetry": 0.87, "Vzz_axis": "along b", "isotope": "14N", "quadrupole_coupling_size_MHz": 0.943, "highest_NQR_line_MHz": 0.911}, "N2": {"Vzz_1e21_V_per_m2": -0.96, "asymmetry": 0.72, "Vzz_axis": "at 62° to its shortest bond (to Ta)", "isotope": "14N", "quadrupole_coupling_size_MHz": 0.476, "highest_NQR_line_MHz": 0.443}}}, "structure": {"cell": {"a": 5.65, "b": 3.228, "c": 11.004}, "sites": [["Y", "4c", 0.0891, 0.25, 0.1361], ["Ta", "4c", 0.4196, 0.25, 0.8854], ["N", "4c", 0.1625, 0.25, 0.758], ["N", "4c", 0.2407, 0.25, 0.4971]], "relaxed_in": "r²SCAN", "starting_structure": "a calculated one from the Alexandria database"}, "ground_state": {"method": "r²SCAN", "program": "dft", "energy_above_hull_meV_per_atom": 26, "magnetic_order": "none"}, "notes_on_the_results": {"notes": ["By Löwdin's projections, N1's p orbital along the axis of Vzz holds 1.37 electrons, and the two across it 1.42 each on average; N2's p orbital along the axis of Vzz holds 1.43 electrons, and the two across it 1.41 each on average. These counts move charge from anions to cations, so they compare only between sites with like neighbours, and to about 0.03 electron. In our tests an imbalance of under 0.2 electron followed the gradient poorly.", "At Y and Ta, a coarser mesh of k-points may change the gradient by up to a quarter, or by 0.04 × 10²¹ V/m² where it is small.", "Where the asymmetry is near 1, Vzz's sign and axis say little.", "The remaining notes are on the crystal's structure and ground state.", "The ground state's bands, in r²SCAN, touch or overlap only slightly, and that functional can close a real gap."]}, "run_times": {"this_property": ["r²SCAN single point with electric field gradients, 2 runs (16 atoms): 8 s (462 k-points) and 18 s (896 k-points) on 16 vCPUs.", "r²SCAN single point (16 atoms, 462 k-points): 10 s on 16 vCPUs (AMD EPYC).", "Together these used 9.6 vCPU-minutes."]}}